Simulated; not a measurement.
{"formula": "TiNBr", "space_group": "Pmmn", "property": "point defect", "of": {"defect": "Nb on Ti's site"}, "method": {"name": "HSE06 supercell at one k-point, with the atoms held where r²SCAN+rVV10 left them after a search in PBEsol, and corrected for its size", "program": "VASP 6.6.1, with our DFT code for the band gap and the permittivities, and pydefect 0.10.1 for the correction"}, "notes": ["Charges from +1 to −1 were calculated, in a supercell of 48 atoms whose images lie 10.3 Å apart. There, at one mean-value k-point, away from Γ, VASP relaxed nine defect structures with PBEsol, and then, with r²SCAN+rVV10, the best at each charge that the defect held. A relaxation stops, often at its first step in the second functional, once it is predicted to gain under 4 meV more in the first or 8 meV in the second, and that gain is counted. One that runs out of steps may have up to 50 meV left. The size correction (after Kumagai and Oba) uses a static permittivity of 5 to 78 by axis.", "Only the nearest neighbours are listed, so longer bonds may be left out.", "A shallow level's depth isn't the hybrid's own, since the model takes its mass and permittivity from the study in r²SCAN."], "caution": "Some of these results are doubtful; see the notes after them.", "values": {"host_band_gap_eV": 1.6, "stable_charges": [1, 0], "further_charges_may_be_stable": true, "transition_levels": [{"charges": "+1/0", "above_valence_band_eV": 1.59, "below_conduction_band_eV": 0.01, "kind": "shallow donor"}]}, "structure": {"origin_choice": 2, "cell": {"a": 3.354, "b": 3.913, "c": 8.333}, "sites": [["Ti", "2a", 0.25, 0.25, 0.0903], ["N", "2b", 0.25, 0.75, 0.041], ["Br", "2b", 0.25, 0.75, 0.6718]], "relaxed_in": "r²SCAN+rVV10", "starting_structure": "a measured one from the Crystallography Open Database"}, "ground_state": {"method": "r²SCAN+rVV10", "program": "our DFT code", "energy_above_hull_meV_per_atom": 0, "magnetic_order": "none"}, "notes_on_the_results": {"notes": ["VASP then ran HSE06 on two of the defect's structures and on the perfect cell, with the atoms held. Those are the states that were stable in r²SCAN or might become so, with any other spin that lay lowest in PBEsol but that neither of the two could hold, and the hybrid hasn't tested any other charge. The valence-band top is the perfect cell's highest level, moved by r²SCAN's step from its k-point to the true top, and the gap of 1.6 eV is HSE06's by our DFT code.", "As the Fermi level rises through the gap, the defect's charge goes from +1 to 0. (+1/0) is shallow: no deeper state of its electron was found, and a hydrogen-like model with a calculated band mass of 0.4 free-electron masses binds it by roughly 0.01 eV. No negative state was found to be stable in the gap.", "Counting from the valence-band top, the study from r²SCAN+rVV10's energies, in the same gap, has (+1/0) shallow, about 0.01 eV from the conduction-band bottom by a hydrogen-like model.", "At a charge of +1, it has 4 N at 2.04 Å and 2 Br at 2.62 Å, where Ti had 4 N at 2.00 Å and 2 Br at 2.60 Å.", "In HSE06 some of the charge is in a band at a charge of 0, so that state is left out.", "Where Nb has a partly filled d or f shell, its levels are less sure, since its structures and spins come from semilocal functionals, and a hybrid too can misplace such a shell. At a charge of −1 the extra electrons spread widely from each of the search's usual starting structures that settled in PBEsol, whose conduction band lies too low. So three distorted starting structures were relaxed again at a k-point where that band lies 0.66 eV higher. None gave a settled structure with those electrons localised in the gap. A DX centre isn't ruled out.", "These further numbers aren't settled. A state at a charge of 0 isn't counted, since some of the charge is in a band. If it is counted, then by HSE06's own states, at +1 and 0, (+1/0) lies 0.08 eV inside the conduction band. The energy of so spread an electron depends on the cell. At its one k-point, the perfect crystal's lowest empty level lies 0.44 eV above the conduction-band bottom, and the electron gains up to 0.15 eV by exchange with itself.", "The remaining notes are on the crystal's structure and ground state.", "At its size, the gap in r²SCAN+rVV10 is typically 20 to 40% too narrow, by our tests, and can be under half the real one."], "on_the_method": {"known_error": "Twenty donors' levels were 0.13 eV from measured ones on average, but the eight deeper than 0.1 eV were 0.3 off and the worst 1.2."}}, "run_times": {"this_property": ["Our DFT code, r²SCAN single point, 2 runs (6 atoms): 5 s (336 k-points) and 7 s (80 k-points) on 4 vCPUs.", "Our DFT code, r²SCAN single point with band energies, 2 runs (6 atoms, 210 k-points): 4 s (bands at 12 k-points) and 13 s (bands at 219 k-points) on 4 vCPUs.", "Our DFT code, HSE06 single point (6 atoms, 128 k-points): 12 s on 16 vCPUs (Intel Xeon).", "Our DFT code, r²SCAN single point with band energies (6 atoms, 216 k-points, bands at 4 k-points): 7 s on 4 vCPUs (Intel Xeon).", "Our DFT code, r²SCAN DFPT Γ-point phonons, permittivity and Born charges with their ground state (6 atoms, 210 k-points, 1,666-point k-mesh for the density and further k-points of its own for the field's response): 2.3 min on 16 vCPUs (Intel Xeon).", "pydefect, finite-size charge corrections, 9 runs: 2 to 3 s each on 4 vCPUs, summing to 25 s.", "Its runs, timed or not, include those on the perfect crystal, and the semilocal search for the defect's structures."]}}